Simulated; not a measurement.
{"formula": "LiGeSe", "space_group": "R-3m", "property": "relaxed structure and formation energy", "method": {"name": "r²SCAN", "program": "dft", "known_error": "On compounds other than oxides and halides in our tests, it missed measured formation enthalpies by 0.06 eV per atom and volumes by 1.6% on average. Its competing phases and elements may have used any of our builds. Put on one zero, their energies agreed within 0.13 meV per atom in nine of ten, but about one magnetic run in fifty ended in another state."}, "notes": ["The hull is built from a list of measured and predicted phases of these elements, in the same method. Most of those were relaxed by a learned potential and then loosely by DFT, which in a few left the potential's cell as it was.", "The formation energy is relative to bcc Li, diamond Ge and trigonal Se.", "Our list of phases has no other structure of this formula, so none was compared."], "caution": "Some of these results are doubtful; see the notes after them.", "values": {"formation_energy_eV_per_atom": -0.758, "energy_above_hull_meV_per_atom": 68, "cohesive_energy_eV_per_atom": 3.42, "band_gap_eV": 0.0, "states_at_fermi_level_per_eV_per_atom": 0.02, "unenhanced_sommerfeld_coefficient_mJ_per_K2_per_mol_of_atoms": 0.05, "density_g_per_cm3": 3.9, "volume_Å3_per_atom": 22.48, "magnetic_order": "none", "dimensions_of_bonding": 3, "is_polar": false, "nearest_neighbours_Å": {"Ge–Se": 2.37, "Li–Se": 2.48}, "neighbours": {"Li": "4 Se (3 at 2.48 and 1 at 2.78 Å) [LiSe₄ tetrahedron, uneven bonds, angles 101 to 117°]", "Ge": "1 Se at 2.37 Å and 3 Ge at 2.55 Å", "Se": "1 Ge at 2.37 Å and 4 Li (3 at 2.48 and 1 at 2.78 Å)"}, "shortest_distances_of_other_pairs_Å": {"Li–Li": 3.36, "Li–Ge": 3.75}, "lowest_mixture_of_other_formulas": [{"formula": "Li4GeSe4", "space_group": "P4_2/nmc", "share_of_atoms": 0.75, "formation_energy_eV_per_atom": -1.101, "structure_is_by_analogy": true}, {"formula": "Ge", "share_of_atoms": 0.25}], "energy_above_that_mixture_meV_per_atom": 68}, "structure": {"cell": {"a": 4.226, "c": 26.161}, "sites": [["Li", "6c", 0, 0, 0.1226], ["Ge", "6c", 0, 0, 0.3194], ["Se", "6c", 0, 0, 0.2288]], "relaxed_in": "r²SCAN", "before_relaxation": {"source": "a calculated one from the Alexandria database", "space_group": "C2/m", "cell": {"a": 7.408, "b": 4.303, "c": 9.149, "beta": 107.74}, "sites": [["Li", "4i", 0.158, 0, 0.3673], ["Ge", "4i", 0.3167, 0, 0.9577], ["Se", "4i", 0.195, 0, 0.682]]}}, "notes_on_the_results": {"notes": ["DFT reaches this structure both by itself and after a learned potential has taken the relaxation's first steps. No distortion of lower symmetry was looked for, except any that an order of spins or orbitals brings, so the crystal may be unstable against one.", "The states at the Fermi level are averaged over about 0.1 eV. The mesh of k-points doesn't resolve so few, so they and the Sommerfeld coefficient are only rough.", "The crystal's relaxation began in space group C2/m with 6 atoms in the primitive cell, and ended within 0.03 Å of the higher symmetry of space group R-3m.", "Through its 4 Se, Li shares edges with 3 Li, and corners with 6 Li (Li–Se–Li 117°). That count leaves out Ge.", "No moments survive from a start with parallel spins.", "It has no gap, as the valence and conduction bands overlap, by at least 0.23 eV."]}, "run_times": {"relaxation_and_ground_state": ["The learned potential PET-MAD, first guess at the structure, which DFT may not use (6 atoms): 9 s on 4 vCPUs (Intel Xeon).", "r²SCAN single point, 4 runs (6 atoms): from 10 s (300 k-points, light settings) to 22 s (300 k-points, spin-polarised, light settings) on 4 vCPUs (Intel Xeon), summing to 63 s.", "r²SCAN relaxation, 5 runs (6 atoms): from 9 s (300 k-points, 6 steps) to 16 s (288 k-points, 7 steps) on 16 vCPUs, summing to 60 s.", "r²SCAN relaxation (6 atoms, 96 k-points, 5 steps): 17 s on 4 vCPUs (Intel Xeon).", "r²SCAN single point with band energies, 2 runs (6 atoms, 324 k-points): 14 s (bands at 432 k-points) and 26 s (bands at 1,514 k-points) on 16 vCPUs (Intel Xeon).", "r²SCAN single point with band energies (6 atoms, 324 k-points, bands at 10 k-points): 12 s on 4 vCPUs (Intel Xeon).", "Together these used 33 vCPU-minutes."]}}